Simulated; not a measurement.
{"formula": "Fe2As", "space_group": "P4/nmm", "property": "relaxed structure and ground state", "method": {"name": "r²SCAN", "program": "dft", "in_general": "The crystal is relaxed with density functional theory in a plane-wave PAW code, using r²SCAN, a meta-GGA functional, with spin. DFT starts from a learned potential's guess (PET-MAD or PET-OMat) where that lies near the starting structure, and from the starting structure too where the guess goes far. A few collinear magnetic orders are tried wherever a moment survives, and the relaxation keeps the starting symmetry unless such an order lowers it. All this is at 0 K, for perfectly ordered crystals, without zero-point energy, spin–orbit coupling, a Hubbard U or long-range dispersion forces.", "caveats": ["In our tests r²SCAN made most magnetic metals' net moments too large, a few by over half. A weak moment can be several times too large, and even a large one may not be real.", "r²SCAN puts the magnetic metals Cr, Fe and Co too low in energy beside many of their compounds, so one that has been made can seem unstable, most of all where that element is among its competing phases. In our tests, the formation energies of CoSb, Co₂P, Zr₂Co, HfCo₂, FeGe, FeSi and Cr₃Si lay about 0.1 to 0.2 eV per atom above measured ones, but those of Pt's alloys with Cr or Fe (CrPt₃, FePt, FePt₃ and Fe₃Pt) lay about as far below."]}, "notes": ["r²SCAN puts the magnetic metals Cr, Fe and Co too low in energy beside many of their compounds, so one that has been made can seem unstable, most of all where that element is among its competing phases. In our tests, the formation energies of CoSb, Co₂P, Zr₂Co, HfCo₂, FeGe, FeSi and Cr₃Si lay about 0.1 to 0.2 eV per atom above measured ones, but those of Pt's alloys with Cr or Fe (CrPt₃, FePt, FePt₃ and Fe₃Pt) lay about as far below.", "In our tests r²SCAN made most magnetic metals' net moments too large, a few by over half. A weak moment can be several times too large, and even a large one may not be real."], "values": {"volume_Å3_per_atom": 13.98, "density_g_per_cm3": 7.39, "formation_energy_eV_per_atom": -0.034, "cohesive_energy_eV_per_atom": 4.1, "band_gap_eV": 0.0, "magnetic_order": "antiferromagnetic", "net_spin_moment_μB_per_formula_unit": 0.0, "largest_atomic_spin_moment_μB": 2.94}, "structure": {"origin_choice": 2, "cell": {"a": 3.83, "c": 5.72}, "sites": [["Fe", "2a", 0.75, 0.25, 0], ["Fe", "2c", 0.25, 0.25, 0.2793], ["As", "2c", 0.25, 0.25, 0.7186]], "relaxed_in": "r²SCAN", "starting_structure": "a measured one from the Crystallography Open Database", "before_relaxation": {"space_group": "P4/nmm", "origin_choice": 2, "cell": {"a": 3.627, "c": 5.973}, "sites": [["Fe", "2a", 0.75, 0.25, 0], ["Fe", "2c", 0.25, 0.25, 0.33], ["As", "2c", 0.25, 0.25, 0.735]]}}, "measured": ["Measured at an unlisted temperature: a = 3.627 Å and c = 5.973 Å (Arkiv foer Kemi, Mineralogi och Geologi, B 12, 1, 1935; COD 1011298). Cells that old were often given in kX units, and so may be 0.2% too short. The relaxed volume is 6.8% larger. In the measured cell, the relaxed fractional coordinates put the farthest atom 0.30 Å from its measured place. One Fe atom's 4 nearest Fe in the measured crystal lie at a mean of 2.68 Å, and in the relaxed one the same atoms lie at a mean of 2.49 Å. Either the calculation or the measurement may be at fault, since published coordinates are often much less sure than the cell."], "notes_on_the_results": {"notes": ["Relaxed Fe₂As: space group P4/nmm, 6 atoms in the primitive cell, 13.98 Å³ per atom, 7.39 g/cm³", "Neighbours: Fe1 has 8 Fe (4 at 2.49 and 4 at 2.71 Å) and 4 As at 2.50 Å [FeAs₄ tetrahedron, angles 100 to 114°]. Fe2 has 4 Fe at 2.49 Å and 5 As (1 at 2.51 and 4 at 2.71 Å) [1 more As at 3.21 Å]. As has 9 Fe (4 at 2.50, 1 at 2.51 and 4 at 2.71 Å).", "DFT ends in this structure both from the starting structure and from a learned potential's guess.", "Formation energy: −0.034 eV per atom, from ferromagnetic bcc Fe (space group Im-3m) and black As (space group Cmce, not its usual form).", "Magnetism: antiferromagnetic, with no net moment. Spins are parallel out to 2.71 Å, and opposed in all of the Fe2–Fe2 pairs at 3.70 Å and in none of the Fe1–Fe1 pairs at 3.83 Å. The spins form (001) layers 1.6 to 2.5 Å apart, three up and three down. The moments within atomic spheres, whose radii are about 0.4 of each atom's shortest bond and so grow with it, are Fe1 ±2.60, Fe2 ±2.94 μB.", "This is the lowest state found from 16 collinear starts. On the structure relaxed from parallel spins, rougher runs with fewer k-points give the states these energies in meV per Fe, by the share of pairs that are opposed: this order (none of Fe1–Fe2 at 2.50 Å, none of Fe1–Fe1 at 2.69 Å and all of Fe2–Fe2 at 3.71 Å), −2.1; parallel, 0; 1/4 of Fe1–Fe2 at 2.50 Å, 1/4 of Fe1–Fe1 at 2.69 Å and half of Fe2–Fe2 at 3.71 Å, +56; all of Fe1–Fe2 at 2.50 Å, none of Fe1–Fe1 at 2.69 Å and all of Fe2–Fe2 at 3.71 Å, +291. With each relaxed and with the full k-points, this state lies 4.5 meV per Fe below parallel spins. The list leaves out further states, from +60 up.", "Band gap (r²SCAN): none, so it is a metal. The density of states at the Fermi level, averaged over about 0.1 eV, is 0.43 per eV per atom."]}, "run_times": {"this_calculation": ["r²SCAN single point, 16 runs: from 4 s (6 atoms, 384 k-points, light settings) to 29 s (6 atoms, 972 k-points, spin-polarised) on 4 vCPUs, summing to 3.2 min.", "r²SCAN single point, 7 runs (spin-polarised): from 9 s (12 atoms, 250 k-points, light settings) to 18 s (24 atoms, 128 k-points, light settings) on 16 vCPUs, summing to 85 s.", "r²SCAN relaxation, 6 runs (spin-polarised): from 13 s (6 atoms, 490 k-points, 8 steps) to 60 s (24 atoms, 128 k-points, 8 steps) on 16 vCPUs, summing to 2.5 min.", "r²SCAN relaxation (6 atoms, 192 k-points, spin-polarised, 6 steps): 18 s on 4 vCPUs (AMD EPYC).", "r²SCAN single point (6 atoms, 384 k-points, spin-polarised, light settings): 10 s on 4 vCPUs (AMD EPYC).", "r²SCAN single point with band energies (12 atoms, 486 k-points, bands at 126 k-points, spin-polarised): 21 s on 16 vCPUs (Intel Xeon).", "Together these used 83 vCPU-minutes."]}}